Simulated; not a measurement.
{"formula": "KAgC2", "space_group": "P4/mmm", "property": "band gap", "method": {"name": "HSE06, without phonons or spin–orbit coupling, but for the values that name the coupling", "program": "dft", "known_error": "In our tests on 80 compounds of Cu or Ag, HSE06 missed the measured gap by 0.35 eV on average, and was usually too narrow."}, "structure": {"cell": {"a": 4.25, "c": 5.297}, "sites": [["K", "1a", 0, 0, 0], ["Ag", "1d", 0.5, 0.5, 0.5], ["C", "2h", 0.5, 0.5, 0.117]], "relaxed_in": "r²SCAN", "starting_structure": "a calculated one from the Materials Project"}, "values": {"band_gap_eV": 3.32, "gap_type": "indirect", "valence_top_at": "M", "conduction_bottom_at": "R", "least_direct_gap_eV": 3.58, "least_direct_gap_at": "R", "band_gap_with_spin_orbit_eV": 3.31}, "ground_state": {"method": "r²SCAN", "program": "dft", "energy_above_hull_meV_per_atom": 346, "band_gap_eV": 2.53, "magnetic_order": "none"}, "notes_on_the_results": {"notes": ["The gap with spin–orbit coupling is HSE06's, less the 0.01 eV that the coupling takes from the gap in r²SCAN on this structure."]}, "run_times": {"this_property": ["HSE06 single point with band energies (4 atoms, 108 k-points, bands at 4 k-points): 11 s on 16 vCPUs (Intel Xeon).", "r²SCAN+SOC single point with band energies (4 atoms, 96 k-points, with a search for the band edges over many further k-points): 6 s on 16 vCPUs (Intel Xeon).", "Together these used 4.5 vCPU-minutes.", "Of these, the runs added for a study of the band edges with spin–orbit coupling (methods run: r²SCAN+SOC) used 96 vCPU-seconds.", "A calculation may also rest on runs that weren't added for it."]}}